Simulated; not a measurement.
{"formula": "KAg2SbS4", "space_group": "I-42m", "property": "formation and cohesive energy", "units": {"formation energy": "eV per atom", "cohesive energy": "eV per atom"}, "notes": ["The measured volume is a single paper's, mostly at room temperature, and other papers' can differ from it by 1 or 2%.", "These energies are for 0 K, without zero-point motion, and without spin–orbit coupling unless their method names it.", "The starting structure is a measured one from the Crystallography Open Database, with 8 atoms in the primitive cell.", "A method without structure_from relaxed the crystal itself. Its time sums all of its runs on this crystal, with any search of magnetic orders. A method with structure_from starts from that ground state, whose runs its time leaves out, and so does one with relaxed_again_from, which then relaxes the crystal by its own method. Runs on elements and free atoms, which many crystals share, are mostly left out too. Machines differ, so like runs' times can differ severalfold. K-points are counted before symmetry."], "calculated": {"the local density approximation": [{"method": "LDA", "program": "our DFT code", "notes": ["Its PAW files were made for PBE, and in tests two programs' LDA formation energies typically differed by 0.01 eV per atom, and by 0.02 in oxides."], "values": {"formation energy": -0.373}, "volume_above_measured_percent": -5.6, "vCPU_hours": 0.12, "longest_run": "Our DFT code, LDA single point with band energies (8 atoms, 5×5×5 k-mesh, bands at 66 k-points): 31 s on 4 vCPUs (Intel Xeon)"}], "GGAs": [{"method": "BLYP", "program": "our DFT code", "caution": "Some of these results are doubtful; see the notes after them.", "values": {"formation energy": -0.434}, "volume_above_measured_percent": 16.2, "vCPU_hours": 0.13, "longest_run": "Our DFT code, BLYP single point with band energies (8 atoms, 5×5×5 k-mesh, bands at 60 k-points): 27 s on 4 vCPUs (Intel Xeon)", "notes_on_the_results": {"notes": ["Its relaxation moved far from the starting structure, so its bonding may differ from the real crystal's."]}}, {"method": "PBE", "program": "VASP 6.6.1", "values": {"formation energy": -0.382}, "volume_above_measured_percent": 6.4}, {"method": "PBE", "program": "our DFT code", "values": {"formation energy": -0.387}, "volume_above_measured_percent": 6.5, "vCPU_hours": 0.11, "longest_run": "Our DFT code, PBE single point with band energies (8 atoms, 5×5×5 k-mesh, bands at 59 k-points): 32 s on 4 vCPUs (Intel Xeon)"}, {"method": "PBEsol", "program": "our DFT code", "values": {"formation energy": -0.369}, "volume_above_measured_percent": -1.3, "vCPU_hours": 0.069, "longest_run": "Our DFT code, PBEsol relaxation (8 atoms, 5×5×5 k-mesh, 5 steps): 15 s on 4 vCPUs (Intel Xeon)"}, {"method": "PBEsol", "program": "VASP 6.6.1", "values": {"formation energy": -0.366}, "volume_above_measured_percent": -1.1}, {"method": "revPBE", "program": "our DFT code", "values": {"formation energy": -0.364}, "volume_above_measured_percent": 12.0, "vCPU_hours": 0.11, "longest_run": "Our DFT code, revPBE single point (8 atoms, 192 k-points): 21 s on 4 vCPUs (Intel Xeon)"}, {"method": "RPBE", "program": "our DFT code", "values": {"formation energy": -0.371}, "volume_above_measured_percent": 13.8, "vCPU_hours": 0.11, "longest_run": "Our DFT code, RPBE relaxation (8 atoms, 5×5×5 k-mesh, 7 steps): 20 s on 4 vCPUs (Intel Xeon)"}], "GGAs with dispersion forces": [{"method": "BEEF-vdW", "program": "VASP 6.6.1", "values": {"formation energy": -0.417}, "volume_above_measured_percent": 8.0}, {"method": "optB86b-vdW", "program": "VASP 6.6.1", "values": {"formation energy": -0.395}, "volume_above_measured_percent": -0.6}, {"method": "optB88-vdW", "program": "VASP 6.6.1", "values": {"formation energy": -0.428}, "volume_above_measured_percent": 1.4}, {"method": "PBE+D3", "program": "our DFT code", "values": {"formation energy": -0.387}, "volume_above_measured_percent": -2.0, "vCPU_hours": 0.097, "longest_run": "Our DFT code, PBE+D3 single point with band energies (8 atoms, 5×5×5 k-mesh, bands at 66 k-points): 18 s on 4 vCPUs (Intel Xeon)"}, {"method": "rev-vdW-DF2", "program": "VASP 6.6.1", "values": {"formation energy": -0.394}, "volume_above_measured_percent": 0.2}, {"method": "revPBE+D3", "program": "our DFT code", "values": {"formation energy": -0.382}, "volume_above_measured_percent": -4.5, "vCPU_hours": 0.12, "longest_run": "Our DFT code, revPBE+D3 relaxation (8 atoms, 5×5×5 k-mesh, 7 steps): 18 s on 4 vCPUs (Intel Xeon)"}, {"method": "rVV10", "program": "VASP 6.6.1", "values": {"formation energy": -0.406}, "volume_above_measured_percent": 2.9}, {"method": "vdW-DF-cx", "program": "VASP 6.6.1", "values": {"formation energy": -0.374}, "volume_above_measured_percent": -1.9}, {"method": "vdW-DF2", "program": "VASP 6.6.1", "values": {"formation energy": -0.481}, "volume_above_measured_percent": 12.8}, {"method": "vdW-DF3-opt2", "program": "VASP 6.6.1", "values": {"formation energy": -0.393}, "volume_above_measured_percent": -0.8}], "meta-GGAs": [{"method": "LAK", "program": "VASP 6.6.1", "values": {"formation energy": -0.57}, "volume_above_measured_percent": 7.2}, {"method": "MS2", "program": "VASP 6.6.1", "values": {"formation energy": -0.383}, "volume_above_measured_percent": 1.7}, {"method": "revTPSS", "program": "VASP 6.6.1", "notes": ["In our tests this functional took one or more elements, which it isn't run on, to energies that seem too low by over 0.1 eV per atom. A compound could do the same."], "values": {"formation energy": -0.343}, "volume_above_measured_percent": 1.2}, {"method": "r²SCAN", "program": "our DFT code", "values": {"formation energy": -0.492, "cohesive energy": 3.11}, "volume_above_measured_percent": 1.5, "vCPU_hours": 0.15, "longest_run": "Our DFT code, r²SCAN single point (8 atoms, 6×6×6 k-mesh): 22 s on 4 vCPUs (Intel Xeon)"}, {"method": "r²SCAN", "program": "VASP 6.6.1", "values": {"formation energy": -0.493, "cohesive energy": 3.1}, "volume_above_measured_percent": 1.6}, {"method": "r²SCAN", "program": "ABINIT 10.8.3", "values": {"formation energy": -0.494}, "volume_above_measured_percent": 1.6}, {"method": "r²SCAN+D3", "program": "our DFT code", "values": {"formation energy": -0.488}, "volume_above_measured_percent": -1.8, "vCPU_hours": 0.16, "longest_run": "Our DFT code, r²SCAN+D3 single point with band energies (8 atoms, 5×5×5 k-mesh, bands at 66 k-points): 34 s on 4 vCPUs (Intel Xeon)"}, {"method": "r²SCAN+D4", "program": "our DFT code", "values": {"formation energy": -0.483}, "volume_above_measured_percent": -0.8, "vCPU_hours": 0.11, "longest_run": "Our DFT code, r²SCAN+D4 single point with band energies (8 atoms, 5×5×5 k-mesh, bands at 66 k-points): 22 s on 4 vCPUs (Intel Xeon)"}, {"method": "r²SCAN+rVV10", "program": "our DFT code", "values": {"formation energy": -0.48, "cohesive energy": 3.27}, "volume_above_measured_percent": -1.7, "vCPU_hours": 0.12, "longest_run": "Our DFT code, r²SCAN+rVV10 single point (8 atoms, 6×6×6 k-mesh): 23 s on 4 vCPUs (Intel Xeon)"}, {"method": "r²SCAN-L", "program": "VASP 6.6.1", "notes": ["In our tests this functional took one or more elements, which it isn't run on, to energies that seem too low by over 0.1 eV per atom. A compound could do the same."], "values": {"formation energy": -0.473}, "volume_above_measured_percent": 1.7}, {"method": "SCAN", "program": "VASP 6.6.1", "values": {"formation energy": -0.457}, "volume_above_measured_percent": 0.7}, {"method": "r²SCAN+rVV10, corrected for spin–orbit coupling", "program": "our DFT code", "structure_from": "r²SCAN+rVV10", "spin_orbit_shift_from": {"formation energy": "r²SCAN+rVV10+SOC in our DFT code"}, "values": {"formation energy": -0.476}, "vCPU_hours": 0.084, "longest_run": "Our DFT code, r²SCAN+rVV10+SOC single point with band energies (8 atoms, 75 k-points, bands at 9 k-points): 19 s on 16 vCPUs (Intel Xeon)"}, {"method": "r²SCAN, corrected for spin–orbit coupling", "program": "our DFT code", "structure_from": "r²SCAN", "spin_orbit_shift_from": {"formation energy": "r²SCAN+SOC in our DFT code"}, "values": {"formation energy": -0.488}, "vCPU_hours": 0.034, "longest_run": "Our DFT code, r²SCAN+SOC single point with band energies (8 atoms, 75 k-points, bands at 9 k-points): 31 s on 4 vCPUs (Intel Xeon)"}], "hybrid functionals": [{"method": "HSE06", "program": "our DFT code", "values": {"formation energy": -0.475}, "volume_above_measured_percent": 4.6, "vCPU_hours": 1.8, "longest_run": "Our DFT code, HSE06 single point (8 atoms, 75 k-points, spin-polarised): 2.0 min on 16 vCPUs (Intel Xeon)"}, {"method": "HSE06", "program": "VASP 6.6.1", "values": {"formation energy": -0.467}, "volume_above_measured_percent": 5.0}, {"method": "HSE06+D3", "program": "our DFT code", "values": {"formation energy": -0.47}, "volume_above_measured_percent": -4.4, "vCPU_hours": 1.1, "longest_run": "Our DFT code, HSE06+D3 single point (8 atoms, 75 k-points, spin-polarised): 56 s on 16 vCPUs (AMD EPYC)"}, {"method": "HSEsol", "program": "our DFT code", "values": {"formation energy": -0.463}, "volume_above_measured_percent": -0.9, "vCPU_hours": 1.7, "longest_run": "Our DFT code, HSEsol relaxation (8 atoms, 75 k-points, 6 steps): 2.6 min on 16 vCPUs (AMD EPYC)"}, {"method": "PBE0", "program": "our DFT code", "values": {"formation energy": -0.486}, "volume_above_measured_percent": 4.3, "vCPU_hours": 1.3, "longest_run": "Our DFT code, PBE0 single point (8 atoms, 75 k-points, spin-polarised): 65 s on 16 vCPUs (AMD EPYC)"}, {"method": "r²SCAN0", "program": "our DFT code", "values": {"formation energy": -0.558}, "volume_above_measured_percent": 1.6, "vCPU_hours": 2.3, "longest_run": "Our DFT code, r²SCAN0 single point (8 atoms, 75 k-points): 2.4 min on 16 vCPUs (Intel Xeon)"}, {"method": "r²SCANh", "program": "our DFT code", "values": {"formation energy": -0.518}, "volume_above_measured_percent": 1.6, "vCPU_hours": 1.9, "longest_run": "Our DFT code, r²SCANh relaxation (8 atoms, 75 k-points, 4 steps): 2.5 min on 16 vCPUs (Intel Xeon)"}, {"method": "HSE06, corrected for spin–orbit coupling", "program": "our DFT code", "structure_from": "HSE06", "spin_orbit_shift_from": {"formation energy": "r²SCAN+SOC in our DFT code"}, "values": {"formation energy": -0.471}, "vCPU_hours": 0.13, "longest_run": "Our DFT code, HSE06+SOC single point (8 atoms, 16 k-points): 27 s on 16 vCPUs (AMD EPYC)"}]}, "without_a_value": [{"methods": ["B3LYP in our DFT code"], "why": "It ran, and gave no value of this that we count. Its report says: Elemental Sb couldn't be calculated in B3LYP, so there is no formation energy."}, {"methods": ["AM05 in VASP"], "why": "It ran, and gave no value of this that we count. Its report says: Elemental S couldn't be calculated in AM05, so there is no formation energy."}, {"methods": ["OFR2 in VASP"], "why": "Our set-up doesn't run it."}]}